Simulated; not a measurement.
{"formula": "Sc3Pt2Ga", "space_group": "P4/mmm", "property": "optical response and colour of a metal", "method": {"name": "r²SCAN", "program": "dft", "known_error": "In our tests on 21 metals, its reflectance near 633 nm missed the measured one by 4 percentage points in the median, but by 19 to 28 in copper, TiN and AuAl₂, and in an earlier test by 38 in VN."}, "notes": ["The spectrum is that of independent particles, without local fields or spin–orbit coupling. The free electrons' damping isn't calculated, but taken as 0.1 eV. The transitions between bands are smeared by 0.1 eV, and their lifetimes, which would smooth peaks and dips, are left out.", "A reflectance is a flat surface's at normal incidence, and the colour is that of its mirror reflection in daylight. They and ε are means over polarisations. The film is free-standing and has that mean ε, and the sunlight is AM1.5G. The sphere is far smaller than the wavelength, and a value for a range is a mean over photon energy.", "The lowest plasmon is taken as the first energy at which ε₁ rises through zero with an ε₂ under 2, or under 5 if that zero is sharp. The strongest peak of energy loss can lie far higher. Over 8 eV ε₁ often grazes zero, so the plasmon can be many eV wide, and another zero could have counted. Its energy hasn't been tested against measurement."], "structure": {"cell": {"a": 3.359, "c": 9.569}, "sites": [["Sc", "1a", 0, 0, 0], ["Sc", "2g", 0, 0, 0.3273], ["Pt", "2h", 0.5, 0.5, 0.1679], ["Ga", "1d", 0.5, 0.5, 0.5]], "relaxed_in": "r²SCAN", "starting_structure": "a calculated one from the Alexandria database"}, "values": {"unscreened_plasma_energy_of_free_electrons_eV": 4.85, "least_unscreened_plasma_energy_over_polarisations_eV": 3.45, "polarisation_of_plasmon_and_onset": "across c", "lowest_plasmon_eV": 13.06, "interband_onset_eV": null, "reflectance_percent": {"450 nm": 39, "550 nm": 48, "633 nm": 55, "650 nm": 56}, "permittivity_at_633_nm": {"ε1": -4.7, "ε2": 13}, "interband_ε2": {"0.5 eV": 51, "0.75 eV": 45, "1 eV": 40, "1.25 eV": 27, "1.5 eV": 19, "2 eV": 12, "3 eV": 7.2, "5 eV": 14}, "plasmonic_quality_−ε1/ε2_at_633_nm": 0.37, "colour_CIELAB": {"L*": 76, "a*": 1, "b*": 10, "C*": 10}, "sunlight_absorbed_by_an_opaque_piece_percent": 40, "daylight_through_a_10_nm_film_percent": 36, "width_of_hyperbolic_range_eV": 0.0, "absorption_of_a_small_sphere_in_water_um2_per_um3": {"400 to 700 nm": 24, "700 to 1350 nm": 5.7}, "mean_interband_ε2_from_800_to_2500_nm": 36}, "ground_state": {"method": "r²SCAN", "program": "dft", "energy_above_hull_meV_per_atom": 35, "magnetic_order": "none"}, "notes_on_the_results": {"notes": ["The free electrons' plasma energy is 4.85 eV (5.4 across c and 3.4 along c). The plasmon is given for light polarised across c, where the crystal conducts best. That polarisation's ε₁ first rises through zero at 2.73 eV, but with an ε₂ of 7.6 that is too damped to count as a plasmon. The lowest zero that is sharp, or has little loss, is the plasmon at 13.06 eV.", "Up to 8 eV, the mean ε₂ of the transitions between bands has a local peak of 16 at 4.8 eV. For light polarised across c, the ε₂ of the transitions between bands is already over 1 at 0.3 eV, the lowest energy that is looked at, so no onset is given. A clear window, in which it stays under 1 just above the plasmon, is looked for only where the plasmon lies under 5 eV.", "At 633 nm, depending on the polarisation, it reflects 53% across c and 59% along c, a contrast of 7 points by the unrounded values.", "Between 0.5 and 5 eV, a small sphere of it in water absorbs with its most prominent peak at 2.86 eV, where its cross-section for each volume is 30 μm² per μm³ and ε is 1.0 + 6.9i for the polarisation that absorbs most. By 5 eV that cross-section has risen further, to 38. The sphere's plasmon needs ε₁ near −3.5 and a small ε₂.", "From 2.73 eV to 3.07 eV, ε₁ is negative for one polarisation and positive for another. But to count as hyperbolic it has to be larger in size than ε₂ in both, and no such range is 0.05 eV wide. Within that stretch it comes nearest at 2.88 eV, where ε is 1.2 + 6.9i across c and −0.92 + 10i along c."]}, "run_times": {"this_property": ["r²SCAN single point with independent-particle optics (6 atoms, 588 k-points, 147-point k-mesh for the optics, 102 bands, k·p interpolation between the k-points): 45 s on 4 vCPUs (Intel Xeon)."]}}